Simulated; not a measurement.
{"formula": "K3YSc2S6", "space_group": "C2/m", "property": "electric field gradients and quadrupole couplings", "method": {"name": "r²SCAN", "program": "dft", "known_error": "In our tests on 74 crystals, 83 quadrupole couplings of various elements lay typically 10% from the measured ones, and within 25% four times in five, though small ones can be far off."}, "notes": ["The gradients are for atoms at rest. Vzz is the tensor's principal value of largest size. A coupling is the size of eQVzz/h, for the isotope's tabulated quadrupole moment Q (Stone, IAEA, INDC(NDS)-0833, 2021). A site's number counts its element's sites in the structure's order.", "The remaining notes are on the crystal's structure and ground state.", "The gap in r²SCAN is typically 20 to 30% too narrow, by our tests."], "structure": {"cell": {"a": 6.754, "b": 11.7, "c": 7.62, "beta": 107.21}, "sites": [["K", "2a", 0, 0, 0], ["K", "4g", 0, 0.3355, 0], ["Y", "2d", 0, 0.5, 0.5], ["Sc", "4h", 0, 0.1669, 0.5], ["S", "4i", 0.2195, 0, 0.6958], ["S", "8j", 0.2384, 0.3271, 0.6963]], "relaxed_in": "r²SCAN", "starting_structure": "a calculated one from the Alexandria database"}, "values": {"sites": {"K1": {"Vzz_1e21_V_per_m2": -2.54, "asymmetry": 0.01, "isotope": "39K", "quadrupole_coupling_size_MHz": 3.71, "highest_NQR_line_MHz": 1.85}, "K2": {"Vzz_1e21_V_per_m2": -2.45, "asymmetry": 0.05, "isotope": "39K", "quadrupole_coupling_size_MHz": 3.58, "highest_NQR_line_MHz": 1.79}, "Y": {"Vzz_1e21_V_per_m2": 2.68, "asymmetry": 0.02}, "Sc": {"Vzz_1e21_V_per_m2": 0.48, "asymmetry": 0.05, "Vzz_axis": "at 56° to its shortest bond (to S)", "isotope": "45Sc", "quadrupole_coupling_size_MHz": 2.56, "highest_NQR_line_MHz": 0.548}, "S1": {"Vzz_1e21_V_per_m2": -1.26, "asymmetry": 0.37, "isotope": "33S", "quadrupole_coupling_size_MHz": 2.12, "highest_NQR_line_MHz": 1.09}, "S2": {"Vzz_1e21_V_per_m2": -1.26, "asymmetry": 0.36, "isotope": "33S", "quadrupole_coupling_size_MHz": 2.11, "highest_NQR_line_MHz": 1.08}}}, "ground_state": {"method": "r²SCAN", "program": "dft", "energy_above_hull_meV_per_atom": 8, "magnetic_order": "none"}, "run_times": {"this_property": ["r²SCAN single point with electric field gradients (12 atoms, 180 k-points): 5 s on 16 vCPUs (AMD EPYC)."]}}